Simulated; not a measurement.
{"reaction": "AlCl3(NMe3) → AlCl3 + NMe3", "what": "Loss of NMe3 from trichloro(trimethylamine)aluminium as a neutral molecule, in the gas", "ligands": {"NMe3": "trimethylamine"}, "about": "Each species is calculated as one uncharged molecule in vacuum, in its lowest form found, whatever its form in a real solid, liquid or vapour. Molecules are chosen to fill series, and some have never been made.", "series": ["Loss of NMe3 from MCl3(NMe3) as a neutral molecule, in the gas", "Loss of L from AlCl3L as a neutral molecule, in the gas", "Loss of NMe3 from Al(NMe3)Z3 as a neutral molecule, in the gas"], "method": {"program": "The DFT code, in Gaussian basis sets, with all electrons and scalar relativity (X2C).", "structures": "Shapes, conformers and spins were searched with the learned potential OrbMol-v2. The lowest few of each spin were then relaxed in PBE0-D3(BJ), which also gave the harmonic vibrations. That used x2c-TZVPPall on C and H, and the energies' basis on other atoms.", "energies": "Single points on those structures, each with a search for lower electronic states, in x2c-TZVPPall (quadruple zeta from K on) with added diffuse functions, and with no counterpoise correction. Open shells are unrestricted, and so is a singlet where that lowers it. Each species has the spin that is lowest in ωB97M-V, which is the main method. ωB97M(2) is a double hybrid.", "CCSD(T)": "On restricted Hartree–Fock orbitals, in x2c-TZVPPall, plus MP2's change on going to x2c-QZVPPall with added diffuse functions. Hf to Hg instead have cc-pwCVTZ-PP and cc-pwCVQZ-PP, with core potentials. The valence is correlated, with any shells just under it, and the rest is frozen. It isn't extrapolated to a complete basis.", "thermal_terms": "An ideal gas at 1 bar, of rigid rotors with PBE0-D3(BJ)'s unscaled harmonic vibrations. The entropy of modes under about 100 cm⁻¹ is damped by Grimme's formula. Only one conformer counts, so entropies and free energies of floppy molecules are rough. All the methods share these terms, and the spin–orbit shift.", "charges_and_bond_orders": "Intrinsic charges and spin populations come from the DFT code's own form of intrinsic atomic orbitals, and bond orders are Wiberg–Mayer indices in similar orbitals.", "spin_orbit_coupling": "Only degenerate radicals' first-order lowering is counted, from their PBE0 orbitals, or for a free atom from the DFT code's built-in PBE atom."}, "check_against_measurements": "On 25 measured binding enthalpies of neutral ligands (mostly CO on transition metals, and amines and ethers on group 13), ωB97M-V is off by a mean of 13 kJ/mol (12%), and misses the marks that were set beforehand. Its changes between like molecules are 52% off, and 23 of the 27 clear ones have the right sign. The other methods' mean errors are PBE0-D3(BJ) 14% (a miss), r²SCAN-D4 17% (a miss), ωB97M(2) 27% (a miss), CCSD(T) 9.9% on 18. CCSD(T)'s leaves out 2 cases with a free Cu atom or opposed spins, withheld by a rule made after this check showed that such values can be far off.", "check_of_the_search": "Of 139 random reactions that were searched again, with 2.5 times the effort and other random starts, 0 of 263 species and 2 of 32 saddles came out over 4 kJ/mol lower. The largest fall in a barrier was 41 kJ/mol (13%). The reaction enthalpies moved by a mean of 0.1 kJ/mol (0.04%). That leaves out 1 whose repeat hadn't ended.", "products_less_reactants": {"enthalpy_at_298_K_kJ_per_mol": {"ωB97M-V": 183.9, "PBE0-D3(BJ)": 181.2, "r²SCAN-D4": 179.4, "ωB97M(2)": 185.7, "CCSD(T)": 184.8}, "agreement": "The 5 values agree on its sign. They span 6 kJ/mol, or 3% of ωB97M-V's.", "its_parts_kJ_per_mol": {"ωB97M-V electronic energy": 194.2, "spin–orbit shift": 0.0, "PBE0-D3(BJ) zero-point energy": -10.9, "heating to 298 K": 0.6}, "PBE0-D3(BJ)_entropy_at_298_K_J_per_mol_K": 174, "ωB97M-V_Gibbs_energy_at_1_bar_kJ_per_mol": {"298 K": 132, "500 K": 96, "700 K": 61}, "D3(BJ)_dispersion's_part_of_PBE0's_value_kJ_per_mol": 24.0}, "the_broken_bond_in_PBE0-D3(BJ)": {"ligand": "NMe3", "distances_Å": {"Al–N": 2.004}, "bond_order": 0.41, "relaxed_force_constant_N_per_m": 149, "ligand's_intrinsic_charge_e": 0.29, "ligand's_Bader_charge_e": 0.03, "electronic_energy_to_part_the_unrelaxed_fragments_kJ_per_mol": 240, "their_relaxation_afterwards_kJ_per_mol": {"the rest": -41, "the ligand": -7}}, "ceilings_on_the_rate": {"method": "A rough ceiling, as no path was searched: the equilibrium constant, times the rate at which the two products would rejoin if every collision of hard spheres 5 Å across did so, and at most kT/h. A barrier to rejoining, a change of spin or the need to line up makes the real rate lower, perhaps by powers of ten. It's the forward rate alone, in the high-pressure limit, so a small molecule at a reactor's pressure can be far slower, and a surface far faster. The rates aren't checked against measurements, and an error of 10 kJ/mol changes one 8-fold at 300 °C. The methods share their entropies, whose error can be tenfold too, and isn't in the spread.", "200 °C": {"log10_of_the_rate_per_s": {"ωB97M-V": -1.4, "PBE0-D3(BJ)": -1.1, "r²SCAN-D4": -0.9, "ωB97M(2)": -1.6, "CCSD(T)": -1.5}, "spread_across_methods_in_powers_of_ten": 0.7, "in_ωB97M-V": {"set_by": "the products' parting", "ΔH_kJ_per_mol": 181, "log10_of_the_prefactor_of_exp(−ΔH/RT)_per_s": 18.7}}, "300 °C": {"log10_of_the_rate_per_s": {"ωB97M-V": 2.1, "PBE0-D3(BJ)": 2.4, "r²SCAN-D4": 2.6, "ωB97M(2)": 2.0, "CCSD(T)": 2.1}, "spread_across_methods_in_powers_of_ten": 0.6, "in_ωB97M-V": {"set_by": "the products' parting", "ΔH_kJ_per_mol": 180, "log10_of_the_prefactor_of_exp(−ΔH/RT)_per_s": 18.5}}, "400 °C": {"log10_of_the_rate_per_s": {"ωB97M-V": 4.6, "PBE0-D3(BJ)": 4.8, "r²SCAN-D4": 4.9, "ωB97M(2)": 4.5, "CCSD(T)": 4.5}, "spread_across_methods_in_powers_of_ten": 0.5, "in_ωB97M-V": {"set_by": "the products' parting", "ΔH_kJ_per_mol": 178, "log10_of_the_prefactor_of_exp(−ΔH/RT)_per_s": 18.4}}}, "species": [{"species": "AlCl3(NMe3)", "name": "trichloro(trimethylamine)aluminium", "formula": "C3H9AlCl3N", "spin": "singlet", "starts_relaxed": {"by the learned potential": 32, "by DFT, until clearly higher": 1}, "in_PBE0-D3(BJ)": {"bonds_to_the_centre": [{"ligand": "Cl", "count": 3, "distances_Å": {"Al–Cl": 2.118}, "bond_order": 0.84, "relaxed_force_constant_N_per_m": 227, "ligand's_intrinsic_charge_e": -0.41}, {"ligand": "NMe3", "count": 1, "distances_Å": {"Al–N": 2.004}, "bond_order": 0.41, "relaxed_force_constant_N_per_m": 149, "ligand's_intrinsic_charge_e": 0.29}], "angles_degrees": {"Cl–Al–Cl": [115], "Cl–Al–N": [103]}, "centre's_charge_e": {"intrinsic": 0.95, "Bader": 2.44}, "dipole_moment_D": 6.62, "highest_filled_level_eV": -8.42, "orbital_gap_eV": 7.86, "zero_point_energy_kJ_per_mol": 339.6, "entropy_at_298_K_J_per_mol_K": 427, "strongest_harmonic_infrared_bands_[cm⁻¹,km/mol]": [[542, 53], [557, 294], [1032, 51], [1520, 50], [3052, 70]], "atoms_Å": "Al 0.000 0.000 0.000; Cl 1.647 -0.242 -1.309; Cl -1.052 -1.783 0.444; Cl 0.360 1.257 1.666; C -1.659 0.287 -2.309; N -1.308 1.050 -1.096; C -0.704 2.339 -1.485; C -2.527 1.299 -0.303; H -2.101 -0.665 -2.019; H -0.758 0.101 -2.890; H -2.373 0.858 -2.908; H -1.418 2.913 -2.082; H 0.197 2.153 -2.066; H -0.442 2.898 -0.588; H -2.968 0.347 -0.013; H -3.243 1.871 -0.899; H -2.265 1.858 0.594"}}, {"species": "AlCl3", "name": "aluminium trichloride", "formula": "AlCl3", "spin": "singlet", "starts_relaxed": {"by the learned potential": 16, "by DFT, until clearly higher": 3}, "in_PBE0-D3(BJ)": {"bonds_to_the_centre": [{"ligand": "Cl", "count": 3, "distances_Å": {"Al–Cl": 2.068}, "bond_order": 0.96, "relaxed_force_constant_N_per_m": 283, "ligand's_intrinsic_charge_e": -0.35}], "angles_degrees": {"Cl–Al–Cl": [120]}, "centre's_charge_e": {"intrinsic": 1.05, "Bader": 2.4}, "dipole_moment_D": 0.0, "highest_filled_level_eV": -9.4, "orbital_gap_eV": 7.9, "zero_point_energy_kJ_per_mol": 12.7, "entropy_at_298_K_J_per_mol_K": 313, "strongest_harmonic_infrared_bands_[cm⁻¹,km/mol]": [[143, 14], [202, 31], [624, 345]], "atoms_Å": "Al 0.000 0.000 0.000; Cl 0.428 1.221 -1.613; Cl 1.444 -0.356 1.436; Cl -1.870 -0.864 0.178"}}, {"species": "NMe3", "name": "trimethylamine", "formula": "C3H9N", "smiles": "CN(C)C", "spin": "singlet"}], "run_times": ["search over shapes, conformers and spins, with the learned potential OrbMol-v2, 3 runs (4 to 17 atoms): 15 to 108 s each on 4 vCPUs (AMD EPYC).", "PBE0-D3(BJ) relaxations and vibrations, in the DFT code (17 atoms): 136 s on 8 vCPUs (AMD EPYC).", "single points in four functionals, with PBE0's charges and bond orders, in the DFT code (17 atoms): 88 s on 8 vCPUs (AMD EPYC).", "PBE0-D3(BJ) relaxations and vibrations, in the DFT code, 2 runs (4 to 13 atoms): 19 to 50 s each on 4 vCPUs (AMD EPYC).", "single points in four functionals, with PBE0's charges and bond orders, in the DFT code, 2 runs (4 to 13 atoms): 18 to 40 s each on 4 vCPUs (AMD EPYC).", "CCSD(T) in a triple-zeta basis, and MP2 in a quadruple-zeta one, in the DFT code (17 atoms): 252 s on 16 vCPUs (AMD EPYC).", "CCSD(T) in a triple-zeta basis, and MP2 in a quadruple-zeta one, in the DFT code, 2 runs (4 to 13 atoms): 6 to 22 s each on 8 vCPUs (AMD EPYC).", "PBE0-D3(BJ) single points of the two unrelaxed fragments, in the DFT code (4 atoms): 8 s on 4 vCPUs (AMD EPYC)."]}